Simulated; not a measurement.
{"formula": "CuS", "space_group": "P6_3/mmc", "property": "relaxed structure and ground state", "method": {"name": "vdW-DF-cx", "program": "VASP 6.6.1", "in_general": "The crystal is relaxed with density functional theory in VASP, a plane-wave PAW code, using vdW-DF-cx, a nonlocal van der Waals functional, with spin. DFT starts from a learned potential's guess (PET-MAD or PET-OMat) where that lies near the starting structure, and from the starting structure too where the guess goes far. A few collinear magnetic orders are tried wherever a moment survives, and the relaxation keeps the starting symmetry unless such an order lowers it. All this is at 0 K, for perfectly ordered crystals, without zero-point energy, spin–orbit coupling or a Hubbard U. VASP gives the energies, forces and stresses, and our own optimiser moves the atoms and the cell, with the stress corrected for the finite cutoff."}, "values": {"volume_Å3_per_atom": 16.62, "density_g_per_cm3": 4.77, "formation_energy_eV_per_atom": -0.223, "band_gap_eV": 0.0, "magnetic_order": "none"}, "structure": {"cell": {"a": 3.763, "c": 16.264}, "sites": [["Cu", "2c", "1/3", "2/3", 0.25], ["Cu", "4f", "1/3", "2/3", 0.607], ["S", "2d", "1/3", "2/3", 0.75], ["S", "4e", 0, 0, 0.065]], "relaxed_in": "vdW-DF-cx", "starting_structure": "a measured one from the Crystallography Open Database", "before_relaxation": {"space_group": "P6_3/mmc", "cell": {"a": 3.796, "c": 16.382}, "sites": [["Cu", "2c", "1/3", "2/3", 0.25], ["Cu", "4f", "1/3", "2/3", 0.6072], ["S", "2d", "1/3", "2/3", 0.75], ["S", "4e", 0, 0, 0.0637]]}}, "measured": ["Measured at an unlisted temperature: a = 3.796 Å and c = 16.382 Å (Ohmasa et al., Mineralogical Journal, 1977; COD 9009723). The relaxed volume is 2.4% smaller. In the measured cell, the relaxed fractional coordinates put every atom within 0.03 Å of its measured place."], "notes_on_the_results": {"notes": ["Relaxed CuS: space group P6_3/mmc, 12 atoms in the primitive cell, 16.62 Å³ per atom, 4.77 g/cm³", "Neighbours: Cu1 has 3 S at 2.17 Å [CuS₃ trigonal plane]. Cu2 has 4 S (3 at 2.28 and 1 at 2.33 Å) [CuS₄ tetrahedron]. S1 has 5 Cu (3 at 2.17 and 2 at 2.33 Å). S2 has 1 S at 2.11 Å and 3 Cu at 2.28 Å. The shortest Cu–Cu distance is 3.18 Å.", "Formation energy: −0.223 eV per atom, from fcc Cu (space group Fm-3m) and orthorhombic S₈ (space group Fddd).", "Magnetism: no moments. No lower state came from starting with parallel spins.", "Band gap (vdW-DF-cx): none, so it is a metal. Its electrons could fill whole bands, but these overlap the next by at least 1.69 eV. The density of states at the Fermi level, averaged over about 0.1 eV, is 0.28 per eV per atom."]}, "run_times": {"this_calculation": ["VASP, vdW-DF-cx single point, 4 runs (12 atoms): from 41 s (162 k-points, light settings) to 89 s (162 k-points, spin-polarised, light settings) on 16 vCPUs, summing to 4.2 min.", "The learned potential PET-OMat, finite-difference Hessian to precondition DFT's relaxation (12 atoms): 11 s on 4 vCPUs (Intel Xeon).", "VASP, vdW-DF-cx relaxation (12 atoms, 128 k-points, 3 steps): 2.1 min on 16 vCPUs (AMD EPYC).", "VASP, vdW-DF-cx single point with band energies (12 atoms, 363 k-points, bands at 78 k-points): 1.7 min on 16 vCPUs (AMD EPYC).", "Together these used 2.1 vCPU-hours."]}}